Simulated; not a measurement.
{"formula": "Sc4ZnGa", "space_group": "C2/m", "property": "orbital make-up of the electronic states", "method": {"name": "r²SCAN, with Löwdin's projections of the states", "program": "our DFT code", "known_error": "In our tests on 61 crystals, our DFT code and VASP agreed within 0.05 eV on a centre and 1 point on a share nine times in ten, but another choice of orbitals often changes a share by 10 to 60% of itself, and typically moves a centre by 0.1 eV, or by 0.3 for an early metal's d and 0.7 for a metal's p."}, "notes": ["Our DFT code projects the states on free atoms' orbitals, made orthogonal by Löwdin's method, and our own script averages over energy, so counts and shares are approximate.", "A shell's centre is the mean energy of the middle 80% of its filled states, over all its element's atoms, and its marks are the means around their 10% and 90% points. Its count includes its share of the bonds, so a formally empty shell has one too.", "In our tests against measurement (in arXiv:1505.05245 and arXiv:2007.11150), r²SCAN put the d states of Zn and Cd 1.6 to 3.2 eV too high.", "Energies are from the Fermi level, and states are counted down to −17 eV. A shell may have gaps between its marks, so its centre is a mean and needn't be a level. Weight in a distant band can pull a mark far out, and the centre too.", "Densities of states are of both spins, and are converged to about 5%, except beside narrow peaks and in dips. Those at the Fermi level are averaged over about 0.1 eV, so beside a steep edge they take in its tail.", "The rest of the states lies in shells that aren't named, such as most elements' outer s, or in no orbital, as between the atoms. Most metals' empty p shells aren't projected on, so their neighbours' counts and shares take in part of that weight.", "The d shell of Sc is wide enough to take in part of the neighbours' states, so its weight in the filled states and at the Fermi level can be too high.", "The remaining notes are on the crystal's structure and ground state.", "r²SCAN can give a metal moments that are too large, or that the real one lacks, and can choose the wrong order."], "caution": "The crystal's structure or ground state is in some doubt; see the notes after the results.", "values": {"filled_shells": {"Sc 3d": {"electrons_per_atom": 1.9, "centre_eV": -1.22, "lower_mark_eV": -3.7, "upper_mark_eV": -0.3}, "Zn 3d": {"electrons_per_atom": 9.9, "centre_eV": -7.25, "lower_mark_eV": -7.4, "upper_mark_eV": -7.1}, "Ga 4s": {"electrons_per_atom": 1.3, "centre_eV": -6.42, "lower_mark_eV": -7.9, "upper_mark_eV": -3.3}, "Ga 4p": {"electrons_per_atom": 2.8, "centre_eV": -2.12, "lower_mark_eV": -4.9, "upper_mark_eV": -0.5}}, "states_at_the_fermi_level_per_eV_per_atom": 0.51, "mean_states_per_eV_per_atom_in_ranges_from_the_fermi_level": {"−1.5 to 0 eV": 0.84, "−0.3 to 0 eV": 0.53, "0 to 0.3 eV": 0.62, "0 to 1.5 eV": 0.95}, "shares_at_the_fermi_level_percent": {"Sc 3d": 79, "Ga 4p": 6, "the rest": 14}, "states_at_the_fermi_level_per_eV_per_atom_of_its_element": {"Sc 3d": 0.61, "Zn 3d": 0.012, "Ga 4s": 0.008, "Ga 4p": 0.19}}, "structure": {"cell": {"a": 11.662, "b": 3.34, "c": 6.691, "beta": 106.66}, "sites": [["Sc", "4i", 0.3487, 0, 0.677], ["Sc", "4i", 0.3497, 0, 0.1721], ["Zn", "2a", 0, 0, 0], ["Ga", "2c", 0, 0, 0.5]], "relaxed_in": "r²SCAN", "starting_structure": "a calculated one from the Alexandria database"}, "ground_state": {"method": "r²SCAN", "program": "our DFT code", "energy_above_hull_meV_per_atom": 58, "magnetic_order": "antiferromagnetic"}, "notes_on_the_results": {"notes": ["Within 1.5 eV of the Fermi level the density of states, per eV and atom and averaged over about 0.1 eV, is highest (1.88) at the upper end of that range. Within 1.5 eV of the Fermi level it is lowest (0.47) at −0.10 eV.", "The remaining notes are on the crystal's structure and ground state.", "Another structure of this formula, one built by analogy with a form of Sc₄TcGa, in space group P2_1/m, lies 53 meV per atom below the crystal."]}, "run_times": {"this_property": ["Our DFT code, r²SCAN single point with density of states (12 atoms, 264 k-points, 1,200-point k-mesh for the density of states, spin-polarised): 3.8 min on 16 vCPUs (Intel Xeon)."]}}